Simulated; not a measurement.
{"subject": "A step of wet etching: the Si–Si bond of SiH₃–SiH₃, attacked in water by Br₂, as an oxidant, with 3 further water molecules", "context": "The cluster is a free molecule that stands for one site of silicon, with no lattice to hold it. The etchant is met in bromine water, and HBr with an oxidant. Clusters and etchants are crossed systematically, so this needn't be a workable etch, and one step's rate isn't a film's etch rate.", "cluster_smiles": "[SiH3:1][SiH3:2]", "etchant_smiles": "[Br:3][Br:4]", "numbered_atoms": "1 is the centre, 2 leaves it, and 3 or an atom like it attacks, and parts from 4. Protons on N, O, S and halogens are free to move, so the names are of the starting forms.", "total_charge": 0, "method": {"search": "A learned potential (OrbMol-v2), with a correction for the solvent that we fitted to DFT, searched at random for the complexes, intermediates and saddles, with protons passing directly or by way of the other molecules. It kept only paths on which the named etchant breaks the named bond, though a water may bind the centre too, and which leave the cluster's other bonds whole. So an attack by another of the molecules, on another bond or on a capping group may be faster. Most of that search ran on a quicker network that we taught to copy the potential, which then refined the lowest. All structures are closed shells, so no path by way of radicals, or of the solid's own electrons and holes, was searched.", "structures_and_vibrations": "B3LYP-D4 in PySCF, in a C-PCM continuum of water with SMD's radii (but at least 2 Å for metals), then converged the lowest candidates, followed each saddle downhill to both its ends by relaxations in short steps, and gave the vibrations, by differences of its forces. Its basis is def2-SVP on H to F, and def2-TZVP on heavier atoms without the main groups' f functions, with diffuse functions on N, chalcogens and halogens. Every structure, vibration and energy here is from DFT or beyond. ", "energies": "Final energies are single points by PySCF, in the def2-TZVPD basis with density fitting, in SMD's continuum of water at 25 °C, with SMD18's radii for Br and I and at least 2 Å for each metal. Elements past Kr have def2's scalar-relativistic core potentials, and there is no other relativity, no spin–orbit coupling and no counterpoise correction. The second continuum is C-PCM, with 1.2 times the van der Waals radii (1.32 Å for H, and at least 2.4 Å for metals) and no surface tensions. The values in a vacuum are on the same structures. There most ions with two or more negative charges don't bind their last electrons, which only the basis holds in. CCSD(T) is a composite estimate of its basis limit in a vacuum, with ωB97M-V's solvation energy added: Hartree–Fock in quadruple zeta, MP2's correlation extrapolated from triple and quadruple zeta (both by PySCF), and Psi4's DLPNO-CCSD(T) less its local MP2 in triple zeta, with its normal cut-offs, but for a tight one on pairs and looser ones on triples. The bases are jun-cc-pV(n+d)Z for H, B to F and Al to Cl, cc-pwCVnZ for the d block, and aug-cc-pwCVnZ less its highest diffuse shell for the heavier p block, with core potentials from Cu on. The d block's outer cores and the heavier p block's d shells are correlated, and other cores are frozen. On 14 small reactions of ours, the local approximation was 0.014 eV (0.6% of their mean size) from canonical CCSD(T) on average, and at most 0.04 eV (3%), and bound every complex a little too weakly.", "charges_and_bond_orders": "Charges, Wiberg's bond orders (both in intrinsic atomic orbitals) and frontier levels are ωB97M-V's in SMD. Atoms are numbered by their lines in that point's own structure, and angles are in degrees.", "free_energies": "A free energy adds to each method's energy the zero-point and thermal terms of a rigid rotor and harmonic oscillator, with Grimme's free-rotor entropy for soft modes, at 1 mol/L. Each state is the lowest arrangement that was found for it, with no symmetry number or entropy of conformers, so values are for one bond. Changes of conformer and of hydrogen bonds, the moves of protons away from an intermediate's centre or within the reactants' and products' complexes, and a metal's uptake of water are all taken to be fast.", "barriers_and_rates": "The barrier is the largest rise in free energy along the path, from the separate reactants, their complex, or any intermediate that is reached before that rise's top. B3LYP-D4, with estimated thermal terms, judges which minima off the path are so reached. But where such a minimum seemed deep enough to raise the barrier, and its way in lay within about 30 kJ/mol of that top, ωB97M-V at 25 °C settles it for all methods. Every method's barrier is along the path that is lowest by ωB97M-V, which needn't be its own lowest. Rates are Eyring's, with no tunnelling or recrossing. The continuum is that of pure water at 25 °C at every temperature, which is a rough stand-in for a hot or concentrated bath, and its own entropy is counted in the energy. Bringing molecules together costs a gas's entropy here, so a barrier from the separate reactants probably grows too fast with temperature, by roughly 15 kJ/mol in 100 K, and these rates give no reliable activation energy."}, "known_errors": "These calculations missed their check against measurements, in every method. On 31 measured rates of molecules in water, ωB97M-V's barriers are 13 kJ/mol (17%) off on average, which is over a hundredfold in rate. It orders 49 of 53 clearly different pairs of molecules' rates rightly, but its differences are about as far off as the measured ones are large. Against 19 etch rates of Si, Ge and their compounds, each taken as one site's barrier, it's 27 kJ/mol (30%) off, and orders only 16 of 21 clear pairs rightly, so it doesn't predict selectivities. Its 22 activation energies are 30 kJ/mol (51%) too low on average. No molecule tested an oxidation, fluoride's attack on Si, or any bond of Si or Ge but Si–O, and nothing tested HfO₂, ZrO₂, a low-k film or any III–V compound but AlN. For Si–Si and Si–H bonds, ωB97M-V's barriers are 4 kJ/mol (5%) off on average against five etch rates of silicon, in baths with no oxidant. The products' complex is the lowest oxidised form that was found, which may lie further steps beyond the last saddle. In our own tests, three new searches in place of the one, with an earlier and less thorough way of following them up, moved 102 barriers by 4 kJ/mol (6%) on average, 13 of them by over 10, and by at most 26. Converging and vibrating the structures again in a triple-zeta basis on every atom moved 21 smaller cases' barriers by 1.2 kJ/mol (1.4%) on average, and by at most 4. The forces leave out the grid's response. Adding it, on a finer grid, moved 34 structures' free energies by 0.3 kJ/mol on average (0.4% of a typical barrier), and by at most 3.", "separate_reactants": {"about": "The zero of every level is the cluster alone at 1 mol/L, and the etchant together with its waters at 1 mol/L, each in the continuum.", "cluster": {"centre": "Si1", "centre's_charge": 0.39, "centre's_neighbours": [{"atoms": "Si1–Si2", "group": "SiH₃, which leaves", "length_ang": 2.348, "bond_order": 1.01, "charge": 0.39}, {"atoms": "Si1–H3", "group": "H", "length_ang": 1.487, "bond_order": 0.96, "charge": -0.13, "angle_from_the_leaving_atom": 110}, {"atoms": "Si1–H4", "group": "H", "length_ang": 1.487, "bond_order": 0.96, "charge": -0.13, "angle_from_the_leaving_atom": 110}, {"atoms": "Si1–H5", "group": "H", "length_ang": 1.487, "bond_order": 0.96, "charge": -0.13, "angle_from_the_leaving_atom": 110}], "highest_filled_eV": -10.248, "lowest_empty_eV": 1.155}, "etchant_with_its_waters": {"molecules": "Br₂ + 3 H₂O", "highest_filled_eV": -10.141}}, "mechanism": "oxidation in one step", "lowest_path_found": [{"point": "the reactants' complex", "molecules": "Si₂H₆ + Br₂ + 3 H₂O", "free_energy_at_25_C_kJ_per_mol": {"ωB97M-V": 33.3, "PBE0-D3(BJ)": 31.6, "r²SCAN-D4": 35.2, "LC-ωPBE-D3(BJ)": 31.4, "ωB97M-V in C-PCM": 39.9}, "energy_without_thermal_terms_by_ωB97M-V_kJ_per_mol": -20.1, "centre": "Si1", "centre's_charge": 0.39, "centre's_neighbours": [{"atoms": "Si1–Si2", "group": "SiH₃, which leaves", "length_ang": 2.348, "bond_order": 1.01, "charge": 0.39}, {"atoms": "Si1–H8", "group": "H", "length_ang": 1.484, "bond_order": 0.96, "charge": -0.14, "angle_from_the_leaving_atom": 111}, {"atoms": "Si1–H9", "group": "H", "length_ang": 1.488, "bond_order": 0.96, "charge": -0.13, "angle_from_the_leaving_atom": 110}, {"atoms": "Si1–H10", "group": "H", "length_ang": 1.486, "bond_order": 0.96, "charge": -0.13, "angle_from_the_leaving_atom": 111}]}, {"point": "saddle 1", "what": "Between the two ends of its descents, Si1–O7 forms, Si2–Br4 forms, Si1–Si2 breaks and Br3–Br4 breaks.", "unstable_mode_per_cm": "91i", "that_mode_mostly_changes": ["Si1–O7"], "free_energy_at_25_C_kJ_per_mol": {"ωB97M-V": 90.9, "PBE0-D3(BJ)": 62.9, "r²SCAN-D4": 52.4, "LC-ωPBE-D3(BJ)": 101.6, "ωB97M-V in C-PCM": 90.1}, "energy_without_thermal_terms_by_ωB97M-V_kJ_per_mol": 46.4, "centre": "Si1", "centre's_charge": 0.59, "centre's_neighbours": [{"atoms": "Si1–Si2", "group": "SiH₃, which leaves", "length_ang": 2.458, "bond_order": 0.81, "charge": 0.36}, {"atoms": "Si1–O7", "group": "OH₂", "length_ang": 2.125, "bond_order": 0.24, "charge": -0.75, "hydrogen_bonds_accepted": 0, "angle_from_the_leaving_atom": 177}, {"atoms": "Si1–H8", "group": "H", "length_ang": 1.478, "bond_order": 0.93, "charge": -0.15, "angle_from_the_leaving_atom": 96}, {"atoms": "Si1–H9", "group": "H", "length_ang": 1.482, "bond_order": 0.92, "charge": -0.15, "angle_from_the_leaving_atom": 94}, {"atoms": "Si1–H10", "group": "H", "length_ang": 1.479, "bond_order": 0.93, "charge": -0.15, "angle_from_the_leaving_atom": 95}], "other_changing_bonds": [{"atoms": "Si2–Br4", "length_ang": 3.162, "bond_order": 0.12}, {"atoms": "Br3–Br4", "length_ang": 2.537, "bond_order": 0.67}], "other_imaginary_modes_counted_as_real_per_cm": ["85i", "48i"]}, {"point": "the products' complex", "molecules": "SiH₃Br + SiH₄O + Br⁻ + H₃O⁺ + H₂O", "free_energy_at_25_C_kJ_per_mol": {"ωB97M-V": -285.2, "PBE0-D3(BJ)": -272.0, "r²SCAN-D4": -277.3, "LC-ωPBE-D3(BJ)": -283.7, "ωB97M-V in C-PCM": -281.7}, "energy_without_thermal_terms_by_ωB97M-V_kJ_per_mol": -347.4, "centre": "Si1", "centre's_charge": 0.69, "centre's_neighbours": [{"atoms": "Si1–Si2", "group": "SiH₃(O), which leaves", "length_ang": 4.28, "bond_order": 0, "charge": 1.03}, {"atoms": "Si1–Br3", "group": "Br", "length_ang": 2.311, "bond_order": 0.82, "charge": -0.38, "hydrogen_bonds_accepted": 0}, {"atoms": "Si1–H8", "group": "H", "length_ang": 1.47, "bond_order": 0.93, "charge": -0.14}, {"atoms": "Si1–H9", "group": "H", "length_ang": 1.471, "bond_order": 0.94, "charge": -0.14}, {"atoms": "Si1–H10", "group": "H", "length_ang": 1.472, "bond_order": 0.94, "charge": -0.13}], "imaginary_modes_counted_as_real_per_cm": ["12i"]}], "barrier": {"at_25_C_kJ_per_mol": {"ωB97M-V": 90.9, "PBE0-D3(BJ)": 62.9, "r²SCAN-D4": 52.4, "LC-ωPBE-D3(BJ)": 101.6, "ωB97M-V in C-PCM": 90.1}, "range_over_the_methods_kJ_per_mol": 49.2, "that_range_as_percent_of_ωB97M-V's_barrier": 54, "by_ωB97M-V_it_runs": "from the separate reactants to saddle 1", "its_parts_by_ωB97M-V_kJ_per_mol": {"energy_in_a_vacuum": 46.8, "the_continuum": -0.4, "zero_point_energy": 1.2, "thermal_enthalpy": 2.3, "minus_T_times_entropy": 41.0}, "the_same_rise_by_the_structures'_B3LYP-D4_kJ_per_mol": 70.5}, "rates": [{"celsius": 25, "barrier_by_ωB97M-V_kJ_per_mol": 90.9, "log10_of_the_rate_per_second_with_1_mol_per_L_of_etchant": {"ωB97M-V": -3.1, "PBE0-D3(BJ)": 1.8, "r²SCAN-D4": 3.6, "LC-ωPBE-D3(BJ)": -5.0, "ωB97M-V in C-PCM": -3.0}, "log10_of_the_dilute_rate_constant_from_the_separate_reactants_by_ωB97M-V_L_per_mol_s": -3.1}, {"celsius": 80, "barrier_by_ωB97M-V_kJ_per_mol": 99.3, "log10_of_the_rate_per_second_with_1_mol_per_L_of_etchant": {"ωB97M-V": -1.8, "PBE0-D3(BJ)": 2.3, "r²SCAN-D4": 3.9, "LC-ωPBE-D3(BJ)": -3.4, "ωB97M-V in C-PCM": -1.7}}], "net_reaction": {"about": "That bond's reaction with the neutral reagent, between separate molecules in the continuum with no explicit water, each at 1 mol/L but for water, which is pure. The path's own products may differ from these, as by taking up water. Against eight measured equilibria, ωB97M-V's net reactions are 28 kJ/mol (109%) too favourable for the four in which HF replaces a borate's OH, and 6 (47%) off on average for the rest.", "smiles": "BrBr + [SiH3][SiH3] >> [SiH3]Br + [SiH3]Br", "free_energy_at_25_C_kJ_per_mol": {"ωB97M-V": -277.2, "PBE0-D3(BJ)": -262.4, "r²SCAN-D4": -269.2, "LC-ωPBE-D3(BJ)": -274.3, "CCSD(T)": -272.3, "ωB97M-V in C-PCM": -274.5}, "energy_without_thermal_terms_by_ωB97M-V_kJ_per_mol": -278.7}, "other_saddles_or_held_points": {"about": "These are the structures' own B3LYP-D4 energies, with no thermal terms, above the reactants' complex. None is on the paths above.", "list": [{"between": ["the reactants' complex", "a side reaction's product"], "is_a_saddle": true, "energy_kJ_per_mol": 49.5, "changing_bonds_ang": ["Si–Br 2.88", "Si–H 1.80", "Br–Br 2.76", "Br–H 1.60"]}]}, "starts_in_the_search": 9632, "series": ["Si–SiH₃, with H or SiH₃ on the centre, in which what changes is the number of SiH₃ groups on the centre", "Si–SiH₃, with H or OH on the centre, in which what changes is the number of OH groups on the centre", "Si–SiH₃, with H or F on the centre, in which what changes is the number of F groups on the centre", "MH₃–M′H₃, in which what changes is the elements M and M′", "Si–SiH₃, with H or NH₂ on the centre, in which what changes is the number of NH₂ groups on the centre", "SiH₃–SiH₃ with each etchant"], "structures_ang": {"the separate cluster": ["Si 0.959 0.636 -0.232", "Si -0.959 -0.636 0.233", "H 0.786 1.385 -1.506", "H 1.211 1.614 0.860", "H 2.148 -0.247 -0.360", "H -1.225 -1.594 -0.873", "H -0.777 -1.407 1.492", "H -2.143 0.249 0.387"], "the reactants' complex": ["Si 1.530 1.840 -0.725", "Si 1.426 0.964 1.451", "Br -2.305 0.812 -0.660", "Br -2.403 2.282 -2.519", "O -2.131 -0.851 1.332", "O -0.166 -2.530 0.266", "O -0.011 -1.944 -2.440", "H 0.973 0.887 -1.717", "H 2.947 2.112 -1.085", "H 0.771 3.114 -0.810", "H 0.038 0.989 1.978", "H 2.285 1.769 2.360", "H 1.914 -0.442 1.470", "H -1.888 -0.353 2.131", "H -2.997 -1.243 1.530", "H -0.833 -1.951 0.697", "H 0.668 -2.328 0.717", "H -0.054 -2.118 -1.470", "H 0.236 -1.010 -2.508"], "saddle 1": ["Si 0.252 -0.229 0.569", "Si 2.029 -1.774 -0.137", "Br 2.857 -5.242 -4.526", "Br 2.175 -3.613 -2.706", "O -0.375 3.637 1.537", "O -3.445 1.083 -0.339", "O -1.262 1.083 1.278", "H -0.809 -1.255 0.669", "H 0.976 0.213 1.784", "H 0.318 0.616 -0.644", "H 1.460 -2.368 -1.478", "H 2.317 -2.976 0.697", "H 3.353 -1.208 -0.523", "H 0.241 3.862 0.822", "H 0.144 3.753 2.350", "H -4.020 0.326 -0.145", "H -3.194 0.966 -1.269", "H -2.063 1.104 0.691", "H -0.954 2.023 1.372"], "the products' complex": ["Si 0.478 2.110 1.225", "Si -2.601 -0.116 -0.743", "Br -0.133 2.631 3.393", "Br 1.269 1.340 -1.852", "O 0.423 -2.300 0.294", "O -1.068 -0.709 -1.051", "O 2.585 -1.181 -0.220", "H 0.478 0.640 1.213", "H -0.576 2.730 0.408", "H 1.808 2.722 1.076", "H -2.606 0.699 0.495", "H -3.050 0.712 -1.887", "H -3.464 -1.304 -0.575", "H -0.254 -1.707 -0.199", "H 2.313 -0.398 -0.762", "H 3.155 -1.715 -0.797", "H -0.376 -0.065 -1.367", "H 1.379 -1.863 0.103", "H 0.240 -2.227 1.248"]}, "run_times": ["search by a learned potential (OrbMol-v2) plus a model of solvation, 2 runs (11 to 19 atoms): 252 to 1,309 s each on 16 vCPUs (AMD EPYC).", "convergence of saddles, with the descents to their ends, by B3LYP-D4 in C-PCM water, in PySCF, 6 runs (19 atoms): 377 to 2,017 s each on 8 vCPUs (AMD EPYC, Intel Xeon).", "relaxation of the lowest candidates by B3LYP-D4 in C-PCM water, in PySCF, 2 runs (19 atoms): 391 to 510 s each on 8 vCPUs (AMD EPYC).", "vibrations by B3LYP-D4 in C-PCM water, in PySCF, 3 runs (19 atoms): 374 to 473 s each on 16 vCPUs (AMD EPYC, Intel Xeon).", "def2-TZVPD single points in PySCF, in four functionals in SMD water, and in ωB97M-V also in C-PCM and a vacuum, 9 runs (2 to 19 atoms): 29 to 479 s each on 4 vCPUs (AMD EPYC, Intel Xeon).", "search by a learned potential (OrbMol-v2) plus a model of solvation, 3 runs (2 to 8 atoms): 14 to 21 s each on 4 vCPUs (AMD EPYC, Intel Xeon).", "relaxation of the lowest candidates by B3LYP-D4 in C-PCM water, in PySCF, 4 runs (2 to 11 atoms): 15 to 268 s each on 4 vCPUs (AMD EPYC).", "vibrations by B3LYP-D4 in C-PCM water, in PySCF, 4 runs (2 to 11 atoms): 10 to 253 s each on 4 vCPUs (AMD EPYC)."]}